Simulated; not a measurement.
{"formula": "Ca3Cd2Ga", "space_group": "P-3m1", "property": "plasma frequency and Fermi velocity", "method": {"name": "r²SCAN", "program": "The DFT code and BoltzTraP2 26.3.1", "known_error": "In our tests on 28 metals, its plasma frequencies missed the measured ones by 13% in the median and were mostly too high, most of all in the magnets Fe and FeSn, at 1.7 and 2.6 times the measured."}, "notes": ["BoltzTraP2 interpolated the bands from 1082 irreducible k-points. The sums over the Fermi surface are at 300 K, without spin–orbit coupling. The plasma frequency is Drude's, unscreened. All electrons are taken to have one mean free path λ, which isn't calculated. Correlations that make electrons heavier are left out."], "structure": {"cell": {"a": 5.308, "c": 6.531}, "sites": [["Ca", "1a", 0, 0, 0], ["Ca", "2d", "1/3", "2/3", 0.3448], ["Cd", "2d", "1/3", "2/3", 0.8416], ["Ga", "1b", 0, 0, 0.5]], "relaxed_in": "r²SCAN", "starting_structure": "a calculated one from the Alexandria database"}, "values": {"plasma_frequency_eV": 5.32, "rms_fermi_velocity_1e5_m_per_s": 7.5, "resistivity_times_mean_free_path_1e-16_ohm_m2": 14.0, "lowest_plasma_frequency_eV": 5.31, "highest_plasma_frequency_eV": 5.33, "resistivity_times_mean_free_path_along_best_axis_1e-16_ohm_m2": 13.8, "resistivity_times_mean_free_path_along_worst_axis_1e-16_ohm_m2": 14.5}, "ground_state": {"method": "r²SCAN", "program": "dft", "energy_above_hull_meV_per_atom": 14, "magnetic_order": "none"}, "notes_on_the_results": {"notes": ["The plasma frequency is 5.33 eV in the ab plane and 5.31 along c, with a root mean square of 5.32. On their own k-mesh, these sums have 0.51 states per eV and atom at the Fermi level.", "The resistivity times λ is 13.8 × 10⁻¹⁶ Ω m² in the ab plane and 14.5 along c, with a harmonic mean of 14.0."]}, "run_times": {"this_property": ["r²SCAN single point with band energies, 2 runs (6 atoms, 288 k-points): 24 s (bands at 60 k-points) and 26 s (bands at 156 k-points) on 4 vCPUs (Intel Xeon).", "r²SCAN single point with band energies, 5 runs (6 atoms, 288 k-points): from 11 s (bands at 394 k-points) to 23 s (bands at 1,082 k-points) on 16 vCPUs (Intel Xeon), summing to 75 s.", "BoltzTraP2, band interpolation and Boltzmann transport, 4 runs (6 atoms, 4 bands): from 9 s (60 irreducible k-points) to 13 s (1,082 irreducible k-points) on 4 vCPUs (AMD EPYC), summing to 42 s.", "Together these used 26 vCPU-minutes."]}}